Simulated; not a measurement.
{"formula": "Sc2Ru5SnB2", "space_group": "P4/mbm", "property": "orbital make-up of the electronic states", "method": {"name": "r²SCAN, with Löwdin's projections of the states", "program": "our DFT code", "known_error": "In our tests on 61 crystals, our DFT code and VASP agreed within 0.05 eV on a centre and 1 point on a share nine times in ten, but another choice of orbitals often changes a share by 10 to 60% of itself, and typically moves a centre by 0.1 eV, or by 0.3 for an early metal's d and 0.7 for a metal's p."}, "notes": ["Our DFT code projects the states on free atoms' orbitals, made orthogonal by Löwdin's method, and our own script averages over energy, so counts and shares are approximate.", "A shell's centre is the mean energy of the middle 80% of its filled states, over all its element's atoms, and its marks are the means around their 10% and 90% points. Its count includes its share of the bonds, so a formally empty shell has one too.", "Energies are from the Fermi level, and states are counted down to −12 eV, or −17 for Sc 3d, Sn 5s, Sn 5p and B 2p. A shell may have gaps between its marks, so its centre is a mean and needn't be a level. Weight in a distant band can pull a mark far out, and the centre too.", "Densities of states are of both spins, and are converged to about 5%, except beside narrow peaks and in dips. Those at the Fermi level are averaged over about 0.1 eV, so beside a steep edge they take in its tail.", "The rest of the states lies in shells that aren't named, such as most elements' outer s, or in no orbital, as between the atoms. Most metals' empty p shells aren't projected on, so their neighbours' counts and shares take in part of that weight.", "The d shell of Sc is wide enough to take in part of the neighbours' states, so its weight in the filled states and at the Fermi level can be too high.", "These states are calculated without spin–orbit coupling, which would split Sn 5p."], "values": {"filled_shells": {"Sc 3d": {"electrons_per_atom": 1.7, "centre_eV": -2.06, "lower_mark_eV": -5.1, "upper_mark_eV": -0.4}, "Ru 4d": {"electrons_per_atom": 7.4, "centre_eV": -2.3, "lower_mark_eV": -5.0, "upper_mark_eV": -0.5}, "Sn 5s": {"electrons_per_atom": 1.2, "centre_eV": -8.42, "lower_mark_eV": -10.2, "upper_mark_eV": -4.7}, "Sn 5p": {"electrons_per_atom": 2.7, "centre_eV": -3.69, "lower_mark_eV": -6.7, "upper_mark_eV": -1.2}, "B 2p": {"electrons_per_atom": 2.4, "centre_eV": -3.84, "lower_mark_eV": -5.5, "upper_mark_eV": -1.1}}, "states_at_the_fermi_level_per_eV_per_atom": 0.79, "mean_states_per_eV_per_atom_in_ranges_from_the_fermi_level": {"−1.5 to 0 eV": 1.14, "−0.3 to 0 eV": 0.8, "0 to 0.3 eV": 0.57, "0 to 1.5 eV": 0.28}, "shares_at_the_fermi_level_percent": {"Ru 4d": 76, "Sc 3d": 10, "B 2p": 5, "Sn 5p": 2, "the rest": 7}, "states_at_the_fermi_level_per_eV_per_atom_of_its_element": {"Sc 3d": 0.4, "Ru 4d": 1.2, "Sn 5s": 0.013, "Sn 5p": 0.19, "B 2p": 0.19}}, "structure": {"cell": {"a": 9.48, "c": 3.061}, "sites": [["Sc", "4g", 0.1753, 0.6753, 0], ["Ru", "2c", 0, 0.5, 0.5], ["Ru", "8j", 0.0712, 0.2221, 0.5], ["Sn", "2a", 0, 0, 0], ["B", "4g", 0.378, 0.878, 0]], "relaxed_in": "r²SCAN", "starting_structure": "a calculated one from the Alexandria database"}, "ground_state": {"method": "r²SCAN", "program": "our DFT code", "energy_above_hull_meV_per_atom": 22, "magnetic_order": "none"}, "notes_on_the_results": {"notes": ["Within 1.5 eV of the Fermi level the density of states, per eV and atom and averaged over about 0.1 eV, is highest (1.39) at −0.95 eV. It stays above half of that from −1.83 to +0.08 eV, which reaches beyond those 1.5 eV. Unaveraged, it is under 0.002, as in a gap or a very light band, from about +1.18 to +1.38 eV."]}, "run_times": {"this_property": ["Our DFT code, r²SCAN single point with density of states (20 atoms, 192 k-points, 1,029-point k-mesh for the density of states): 40 s on 16 vCPUs (AMD EPYC)."]}}